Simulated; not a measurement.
{"formula": "Nb12WO33", "space_group": "C2", "property": "Bader charges", "method": {"name": "r²SCAN, with Bader's analysis of the density", "program": "our DFT code", "known_error": "In our tests on over 100 crystals, our DFT code's and VASP's mean charges of an element differed by 0.01 e in the median, and by about 0.3 e at most, in perchlorates, where our DFT code's match a calculation with all the electrons."}, "notes": ["Sites are numbered by element in the order of the structure's list, and are given only where an element's atoms differ by 0.05 e or more.", "A Bader charge is not an oxidation state: in a salt it's usually smaller, and in an alloy it also counts how the atoms share the space.", "Our own script averages the atoms' charges, and gives any maximum of the density on a bond between two like atoms of a non-metal or metalloid to those atoms.", "The values leave out spin–orbit coupling.", "The remaining notes are on the crystal's structure and ground state.", "The gap in r²SCAN is typically 20 to 30% too narrow, by our tests."], "values": {"mean_charges_e": {"Nb": 2.91, "W": 3.01, "O": -1.15}, "charges_of_unlike_sites_e": {"Nb1": 2.91, "Nb2": 2.96, "Nb3": 2.88, "Nb4": 2.89, "Nb5": 2.91, "Nb6": 2.9, "O1": -1.13, "O2": -1.11, "O3": -1.1, "O4": -1.12, "O5": -1.22, "O6": -1.11, "O7": -1.11, "O8": -1.24, "O9": -1.13, "O10": -1.11, "O11": -1.23, "O12": -1.08, "O13": -1.13, "O14": -1.13, "O15": -1.12, "O16": -1.22, "O17": -1.22}, "mean_basin_volumes_Å3": {"Nb": 9.4, "W": 10.8, "O": 15.1}}, "structure": {"cell": {"a": 22.433, "b": 3.822, "c": 17.838, "beta": 123.4}, "sites": [["Nb", "4c", 0.035, 0.0084, 0.2867], ["Nb", "4c", 0.0828, -0.0321, 0.619], ["Nb", "4c", 0.1311, 0.5121, 0.2324], ["Nb", "4c", 0.1332, 0.9963, 0.9543], ["Nb", "4c", 0.2011, 0.006, 0.5262], ["Nb", "4c", 0.2481, 0.5003, 0.1375], ["W", "2a", 0, 0.2539, 0], ["O", "2b", 0, -0.0072, 0.5], ["O", "4c", 0.0241, 0.0033, 0.6735], ["O", "4c", 0.0338, 0.5082, 0.0985], ["O", "4c", 0.0496, 0.0038, 0.8442], ["O", "4c", 0.0496, 0.5077, 0.2707], ["O", "4c", 0.072, 1.002, 0.0137], ["O", "4c", 0.0903, 0.4939, 0.6313], ["O", "4c", 0.1056, 0.0087, 0.2316], ["O", "4c", 0.1224, 0.0071, 0.4038], ["O", "4c", 0.1478, 0.0017, 0.5749], ["O", "4c", 0.1494, 0.5007, 0.9908], ["O", "4c", 0.1748, -0.0023, 0.7504], ["O", "4c", 0.1793, 0.5054, 0.1763], ["O", "4c", 0.1969, 0.003, 0.9189], ["O", "4c", 0.2067, 0.5076, 0.3491], ["O", "4c", 0.2219, 0.5064, 0.5195], ["O", "4c", 0.2243, 1.0014, 0.1029]], "relaxed_in": "r²SCAN", "starting_structure": "a calculated one from the Materials Project"}, "ground_state": {"method": "r²SCAN", "program": "our DFT code", "energy_above_hull_meV_per_atom": 0, "magnetic_order": "none"}, "notes_on_the_results": {"notes": ["The basins leave out 2% of the cell, where the density is under 0.001 electrons per bohr³."]}, "run_times": {"this_property": ["Our DFT code, r²SCAN single point with Bader charges (46 atoms, 80 k-points): 41 s on 16 vCPUs (AMD EPYC)."]}}